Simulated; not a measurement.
{"formula": "Ba2YHfO6", "space_group": "Fm-3m", "property": "magnetic ground state among collinear orders", "method": {"name": "r²SCAN", "program": "dft", "known_error": "On oxides and halides that come out as metals without a U in our tests, it told rightly whether a magnet has a net moment or is an antiferromagnet in 25 of 44, and gave moments to 32 of 38 that have no magnetic order. Its competing phases and elements may have used any of our builds. Put on one zero, their energies agreed within 0.13 meV per atom in nine of ten, but about one magnetic run in fifty ended in another state."}, "notes": ["The moments are spins alone, and a site's is that within a sphere whose radius is about 0.4 of its atom's shortest bond.", "The values with spin–orbit coupling rest on a further run, with no atom moved and the spins started along c. All the others leave it out.", "r²SCAN can give a metal moments that are too large, or that the real one lacks, and can choose the wrong order."], "caution": "Some of these results are doubtful; see the notes after them.", "structure": {"cell": {"a": 8.597}, "sites": [["Ba", "8c", 0.25, 0.25, 0.25], ["Y", "4a", 0, 0, 0], ["Hf", "4b", 0.5, 0.5, 0.5], ["O", "24e", 0.2589, 0, 0]], "relaxed_in": "r²SCAN", "starting_structure": "a calculated one from the Alexandria database"}, "values": {"magnetic_order": "ferromagnetic", "kind_of_order_is_decided_in_this_method": true, "net_moment_μB_per_formula_unit": 1.0, "magnetisation_T": 0.073, "site_moments_μB": {"O": 0.17}, "spin_polarisation_at_fermi_level_percent": -99, "whole_band_gap_of_the_insulating_spin_eV": 5.19, "with_spin_orbit": {"sizes_of_spin_moments_μB": {"O": 0.17}, "net_spin_moment_μB_per_formula_unit": 0.99}, "without_it_on_the_same_k_points": {"sizes_of_spin_moments_μB": {"O": 0.17}, "net_spin_moment_μB_per_formula_unit": 1.0}, "list_of_orders": [{"order": "parallel spins", "energy_meV_per_magnetic_atom": 0}, {"order": "no moments", "energy_meV_per_magnetic_atom": 8.4}]}, "ground_state": {"method": "r²SCAN", "program": "dft", "energy_above_hull_meV_per_atom": 88}, "notes_on_the_results": {"notes": ["By their coarse meshes of k-points, the list's energies can be several meV off.", "The polarisation is averaged over about 0.1 eV, and is negative since it favours the minority spin.", "This is the lowest state found from ten collinear starts. The list's distances and energies, per O, are from rougher runs with fewer k-points, on the structure relaxed from parallel spins. With the full k-points, and relaxed only where that promised a gain, the best other state lies 7.5 meV per O higher.", "It is a half-metal, with its gap in the majority spin. The crystal's carriers and moments are those of holes in its anions' p bands. A functional without exact exchange spreads such holes too far, and so can a hybrid on the same symmetric structure. A real crystal would probably trap them, on single anions or in bonds between two, and not be a magnetic metal."]}}